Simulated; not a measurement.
{"formula": "K8Br5Cl3", "space_group": "R-3m", "property": "refractive index and optical absorption", "method": {"name": "r²SCAN+rVV10 by independent particles, moved to HSE06's gap, without excitons, local fields, phonons or spin–orbit coupling", "program": "dft", "known_error": "In our tests on 54 crystals with direct gaps over 1.2 eV, it missed the refractive index measured below the gap by 3% on average, while Abbe numbers were about a quarter too high, and absorption near the edge was often only half the measured."}, "notes": ["The onsets rest on HSE06's gap, which is too narrow in such halides, and leave out excitons, which lower a real edge and so take back part of that error. In our tests on five, that gap lay from 1.5 eV under the measured edge of absorption to 0.3 above it.", "The remaining notes are on the crystal's structure and ground state.", "The gap of a halide in r²SCAN+rVV10 is typically 25 to 35% too narrow, by our tests."], "caution": "Some of these results are doubtful; see the notes after them.", "values": {"refractive_index_at_long_wavelengths": 1.59, "electronic_permittivity": 2.52, "refractive_index_at_589_nm": 1.61, "birefringence_at_long_wavelengths": 0.001, "birefringence_at_589_nm": 0.001, "abbe_number": 42, "onset_of_direct_absorption_at_1_per_μm_eV": 5.85, "onset_above_band_gap_eV": 0.03, "onset_of_direct_absorption_at_10_per_μm_eV": 6.72, "direct_absorption_at_589_nm_per_μm": 0, "efficiency_of_an_ideal_solar_cell_0.5_μm_thick_by_direct_absorption_percent": 0.0}, "structure": {"cell": {"a": 9.088, "c": 22.271}, "sites": [["K", "6c", 0, 0, 0.254], ["K", "18h", 0.1639, 0.8361, 0.5861], ["Br", "3a", 0, 0, 0], ["Br", "3b", 0, 0, 0.5], ["Br", "9d", 0.5, 0, 0.5], ["Cl", "9e", 0.5, 0, 0]], "relaxed_in": "r²SCAN+rVV10", "starting_structure": "a calculated one from the Alexandria database"}, "ground_state": {"method": "r²SCAN+rVV10", "program": "dft", "energy_above_hull_meV_per_atom": 4, "magnetic_order": "none"}, "notes_on_the_results": {"notes": ["Every transition is moved up by 0.66 eV, which makes the least direct gap 5.82 eV, as in HSE06. That is also its band gap.", "The transition across r²SCAN+rVV10's least direct gap, at Γ, is allowed: its Kane energy 2|p|²/m is 3.73 eV, as a mean over polarisations (5.6 across c and 0.00 along c). That is summed over the 2 transitions within about 0.03 eV of the lowest. Another strong transition lies only 0.09 eV higher, and isn't counted.", "Some polarisation reaches 1 per μm at 5.83 eV, and at 5.91 eV all of them do, a spread of 0.08 eV. By axis, it is first reached at 5.83 eV across c and 5.91 eV along c.", "Up to 13 eV, the mean ε₂, smoothed by 0.1 eV, has peaks of 4.0 at 8.5 eV and 4.5 at 11.0 eV.", "Spin–orbit coupling, which is left out, narrows the least direct gap by 0.17 eV, and may move the onsets by as much."]}, "run_times": {"this_property": ["HSE06 single point (16 atoms, 2×2×2 k-mesh): 9 s on 16 vCPUs (AMD EPYC).", "r²SCAN+rVV10 single point with independent-particle optics (16 atoms, 3×3×3 k-mesh, 156 bands, k·p interpolation between the k-points): 40 s on 4 vCPUs (Intel Xeon).", "r²SCAN+rVV10 single point with independent-particle optics (16 atoms, 3×3×3 k-mesh, 1 k-point for the optics, 50 empty bands): 29 s on 4 vCPUs (Intel Xeon).", "Together these used 7.0 vCPU-minutes."]}}